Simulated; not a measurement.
{"formula": "CuMg2AlSe4", "space_group": "I-42m", "property": "point defect", "of": {"defect": "Er on Cu's site"}, "method": {"name": "HSE06 supercell at one k-point, with the atoms held where r²SCAN left them after a search in PBEsol, and corrected for its size, with the 4f electrons of Er held in the core, as many as Er³⁺ has", "program": "VASP 6.6.1, with our DFT code for the band gap and the permittivities, and pydefect 0.10.1 for the correction", "known_error": "This sort of defect wasn't checked systematically, but donors' levels deeper than 0.1 eV were 0.3 eV from measured ones on average, and anion vacancies' 0.5 eV; any level at which the 4f shell of Er gains or loses an electron is missing, and so is any charge that needs one."}, "notes": ["Charges from +2 to −4 were calculated, in a supercell of 48 atoms whose images lie 10.8 Å apart. There, at one mean-value k-point, away from Γ, VASP relaxed 25 defect structures with PBEsol, and then, with r²SCAN, the best at each charge that the defect held. A relaxation stops, often at its first step in the second functional, once it is predicted to gain under 4 meV more in the first or 8 meV in the second, and that gain is counted. One that runs out of steps may have up to 50 meV left. The size correction (after Kumagai and Oba) uses a static permittivity of 7.5 to 7.7 by axis.", "VASP then ran HSE06 on six of the defect's structures and on the perfect cell, with the atoms held. Those are the states that were stable in r²SCAN or might become so, and the hybrid hasn't tested any other charge. The valence-band top is the perfect cell's highest level, moved by r²SCAN's step from its k-point to the true top, and the gap of 2.7 eV is HSE06's by our DFT code.", "Only the nearest neighbours are listed, so longer bonds may be left out.", "The remaining notes are on the crystal's structure and ground state.", "r²SCAN puts Cu's and Ag's filled d levels too high, so such a compound's gap is typically 0.6 to 1.1 eV too narrow, and can close."], "caution": "Some of these results are doubtful; see the notes after them.", "values": {"host_band_gap_eV": 2.72, "stable_charges": [2, 1, 0], "transition_levels": [{"charges": "+2/+1", "above_valence_band_eV": 2.05, "below_conduction_band_eV": 0.66}, {"charges": "+1/0", "above_valence_band_eV": 2.26, "below_conduction_band_eV": 0.46}]}, "structure": {"cell": {"a": 5.767, "c": 11.493}, "sites": [["Cu", "2a", 0, 0, 0], ["Mg", "4d", 0, 0.5, 0.25], ["Al", "2b", 0, 0, 0.5], ["Se", "8i", 0.2457, 0.2457, 0.3844]], "relaxed_in": "r²SCAN", "starting_structure": "a calculated one from the Alexandria database"}, "ground_state": {"method": "r²SCAN", "program": "our DFT code", "energy_above_hull_meV_per_atom": 18, "magnetic_order": "none"}, "notes_on_the_results": {"notes": ["As the Fermi level rises through the gap, the defect's charge goes from +2 to +1, then 0. (+2/+1) lies 2.05 eV above the valence-band top and 0.66 eV below the conduction-band bottom. (+1/0) lies 2.26 eV above the valence-band top and 0.46 eV below the conduction-band bottom. No negative state was found to be stable in the gap (though the crossing (0/−1) lies only 0.26 eV inside the conduction band).", "Counting from the valence-band top, the study from r²SCAN's energies, in the same gap, has (+2/+1) at 1.77 eV; (+1/0) unsettled at 2.52 eV. That study's energy at a charge of +1 isn't plain r²SCAN's, whose self-interaction tends to spread a carrier. The trapped electron's energy is taken from its orbital, as calculated in the same structure without that carrier.", "At a charge of +2, it has 4 Se at 2.70 Å, where Cu had 4 Se at 2.46 Å. At a charge of +1, with one unpaired electron and 70% of the atoms' spin on one Er, it has 4 Se at 2.70 to 2.84 Å, where Cu had 4 Se at 2.46 Å, and lies 0.4 Å off the site. At a charge of 0, it has 4 Se at 2.61 to 2.89 Å and 1 Al at 3.09 Å, where Cu had 4 Se at 2.46 Å, and lies 0.5 Å off the site, and one Al atom has moved 0.7 Å towards the defect's site.", "With self-interaction taken out, the study in r²SCAN traps an electron 0.94 eV from the conduction-band bottom, at a charge of +1. Methods can differ by half an eV or more on such a carrier, even on one structure.", "At a charge of −4 at least one starting structure didn't settle, or rearranged the whole cell, and is left out. The 4f electrons of Er are held in the core, so any band edge, level or trapping that they would bring is left out.", "The charge +1 is stable by only 0.10 eV, which is within this method's error, so it may not be stable at all. HSE06 often makes so wide a gap too narrow, by a few tenths of an eV or, in the widest, by over 2 eV, so levels may lie further from one edge or both than is given, and one just inside the true gap may be missed."]}, "run_times": {"this_property": ["Our DFT code, r²SCAN single point (8 atoms, 75 k-points): 10 s on 4 vCPUs (AMD EPYC).", "Our DFT code, HSE06 single point with band energies (8 atoms, 75 k-points, bands at 2 k-points): 40 s on 16 vCPUs (AMD EPYC).", "Our DFT code, r²SCAN single point with band energies (8 atoms, 5×5×5 k-mesh, bands at 4 k-points): 11 s on 4 vCPUs (AMD EPYC).", "Our DFT code, r²SCAN DFPT Γ-point phonons, permittivity and Born charges with their ground state (8 atoms, 75 k-points, further k-points of its own for the field's response): 34 s on 16 vCPUs (AMD EPYC).", "pydefect, finite-size charge corrections, 37 runs: 2 to 4 s each on 4 vCPUs, summing to 99 s.", "Its runs, timed or not, include those on the perfect crystal, and the semilocal search for the defect's structures."]}}